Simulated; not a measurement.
{"formula": "Ba2Cu2Cd2S5", "space_group": "C2/m", "property": "relaxed structure and formation energy", "method": {"name": "r²SCAN", "program": "dft", "known_error": "On compounds other than oxides and halides in our tests, it missed measured formation enthalpies by 0.06 eV per atom and volumes by 1.6% on average. Its competing phases and elements may have used any of our builds. Put on one zero, their energies agreed within 0.13 meV per atom in nine of ten, but about one magnetic run in fifty ended in another state."}, "notes": ["A learned potential took the relaxation's first steps, and DFT finished it. No distortion of lower symmetry was looked for, except any that an order of spins or orbitals brings, so the crystal may be unstable against one.", "The hull is built from a list of measured and predicted phases of these elements, in the same method. Most of those were relaxed by a learned potential and then loosely by DFT, which in a few left the potential's cell as it was.", "In our tests the cohesive energies of 22 transition metals missed by 0.4 eV per atom on average, and a compound carries its elements' errors in proportion.", "A label such as S1 counts that element's sites, in the structure's order.", "The formation energy is relative to bcc Ba, fcc Cu, hcp Cd and orthorhombic S₈.", "Our list of phases has no other structure of this formula, so none was compared.", "r²SCAN puts Cu's and Ag's filled d levels too high, so such a compound's gap is typically 0.6 to 1.1 eV too narrow, and can close."], "values": {"formation_energy_eV_per_atom": -1.248, "energy_above_hull_meV_per_atom": 9, "cohesive_energy_eV_per_atom": 3.86, "band_gap_eV": 1.49, "gap_is_direct": true, "least_direct_gap_eV": 1.49, "density_g_per_cm3": 5.13, "volume_Å3_per_atom": 23.15, "magnetic_order": "none", "dimensions_of_bonding": 3, "is_polar": false, "nearest_neighbours_Å": {"Cu–S": 2.28, "Cd–S": 2.53, "Ba–S": 3.18}, "neighbours": {"Ba": "8 S at 3.18 to 3.47 Å", "Cu": "3 S (2 at 2.28 and 1 at 2.30 Å) [CuS₃ trigonal plane]", "Cd": "4 S (1 at 2.53, 2 at 2.56 and 1 at 2.62 Å) [CdS₄, with angles of 93, 102, 107 and 123°]", "S1": "2 Cd at 2.62 Å (180° apart) and 4 Ba at 3.18 Å", "S2": "2 Cu at 2.28 Å (128° apart), 1 Cd at 2.53 Å and 3 Ba (2 at 3.28 and 1 at 3.47 Å)", "S3": "1 Cu at 2.30 Å, 2 Cd at 2.56 Å and 3 Ba (2 at 3.23 and 1 at 3.47 Å)"}, "shortest_distances_of_other_pairs_Å": {"Cu–Cd": 3.29, "Cu–Cu": 3.4, "Ba–Cu": 3.55, "Ba–Cd": 3.96}, "lowest_mixture_of_other_formulas": [{"formula": "Ba2CdS3", "space_group": "Pnma", "share_of_atoms": 0.409, "formation_energy_eV_per_atom": -1.914, "structure_is_from": "the Materials Project"}, {"formula": "BaCu3S3", "space_group": "Pm-3n", "share_of_atoms": 0.318, "formation_energy_eV_per_atom": -0.911, "structure_is_from": "Alexandria"}, {"formula": "CdS", "space_group": "P6_3mc", "share_of_atoms": 0.227, "formation_energy_eV_per_atom": -0.81, "structure_is_from": "the Materials Project"}, {"formula": "Cu", "share_of_atoms": 0.045}], "energy_above_that_mixture_meV_per_atom": 9}, "measured": ["Measured: band gap 2.21 eV (UV-vis diffuse reflectance)."], "structure": {"cell": {"a": 14.717, "b": 4.102, "c": 9.204, "beta": 113.58}, "sites": [["Ba", "4i", 0.3298, 0, 0.8038], ["Cu", "4i", 0.3759, 0, 0.4533], ["Cd", "4i", 0.0503, 0, 0.7572], ["S", "2a", 0, 0, 0], ["S", "4i", 0.1285, 0, 0.4409], ["S", "4i", 0.3369, 0, 0.1852]], "relaxed_in": "r²SCAN", "before_relaxation": {"source": "a calculated one from the Open Quantum Materials Database", "space_group": "C2/m", "cell": {"a": 14.732, "b": 4.124, "c": 9.224, "beta": 113.72}, "sites": [["Ba", "4i", 0.3304, 0, 0.8058], ["Cu", "4i", 0.3745, 0, 0.4529], ["Cd", "4i", 0.0504, 0, 0.7559], ["S", "2a", 0, 0, 0], ["S", "4i", 0.13, 0, 0.4404], ["S", "4i", 0.3358, 0, 0.1835]]}}, "notes_on_the_results": {"notes": ["Through its 8 S, Ba shares faces with 2 Ba, edges with 5 Ba, 3 Cu and 5 Cd, and corners with 2 Ba, 3 Cu and 3 Cd. Through its 3 S, Cu shares edges with 3 Ba, and corners with 3 Ba, 2 Cu (Cu–S–Cu 128°) and 4 Cd. Through its 4 S, Cd shares edges with 5 Ba, and corners with 3 Ba, 4 Cu and 3 Cd (Cd–S–Cd 107 to 180°).", "No moments survive from a start with parallel spins.", "The band gap is direct, at Γ."]}, "run_times": {"relaxation_and_ground_state": ["r²SCAN single point, 2 runs (11 atoms): 14 s (36 k-points, spin-polarised) and 20 s (144 k-points) on 4 vCPUs (AMD EPYC).", "r²SCAN relaxation (11 atoms, 36 k-points, 7 steps): 21 s on 4 vCPUs (AMD EPYC).", "r²SCAN single point with band energies (11 atoms, 36 k-points, bands at 98 k-points): 10 s on 16 vCPUs (AMD EPYC).", "r²SCAN single point with band energies (11 atoms, 36 k-points, bands at 11 k-points): 11 s on 4 vCPUs (AMD EPYC).", "Together these used 7.1 vCPU-minutes."]}}